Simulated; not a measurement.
{"formula": "WIrP", "space_group": "Pnma", "property": "Mössbauer parameters", "of": {"nucleus": "193Ir"}, "method": {"name": "r²SCAN", "program": "dft", "known_error": "These runs use's own PAW data, which differ from the ground state's."}, "notes": ["Spin–orbit coupling is left out, which can move the gradients at and beside W and Ir. In our tests it moved some heavy elements' by next to nothing, and Bi's in Bi₂Se₃ by over half."], "structure": {"cell": {"a": 5.977, "b": 3.993, "c": 6.996}, "sites": [["W", "4c", 0.0368, 0.25, 0.1573], ["Ir", "4c", 0.1319, 0.25, 0.5784], ["P", "4c", 0.248, 0.25, 0.8836]], "relaxed_in": "r²SCAN", "starting_structure": "a guess, made by putting other elements into a known structure and scaling its cell"}, "values": {"sites": {"Ir": {"isomer_shift_mm_per_s": -0.29, "quadrupole_splitting_mm_per_s": 1.59, "Vzz_1e21_V_per_m2": 9.48, "asymmetry": 0.75, "Vzz_axis": "along b"}}}, "ground_state": {"method": "r²SCAN", "program": "dft", "energy_above_hull_meV_per_atom": 189, "magnetic_order": "none"}, "notes_on_the_results": {"notes": ["The parameters are for atoms at rest. Velocities are for the γ ray of 73 keV. The splitting has the sign of eQVzz, for the ground level's tabulated quadrupole moment Q of +751 mb (Stone, IAEA, INDC(NDS)-0833, 2021).", "By Löwdin's projections in the DFT code, Ir's d orbitals hold 8.03 electrons, and dxy + dx²−y² − (dxz + dyz)/2 − dz² is −0.02, with z along the axis of Vzz. These counts move charge from anions to cations, so they compare only between sites with like neighbours, and to about 0.03 electron. A positive imbalance makes Vzz more positive, but uneven p orbitals, which aren't counted, often outweigh it.", "The isomer shift is against Ir metal, from the density at the nucleus by a straight line that is fitted to the measured shifts of 7 sites. So few sites make the known error itself unsure, and five of them are complex ions, which we calculated in salts of our own choice."]}, "run_times": {"this_property": ["r²SCAN single point with electric field gradients (12 atoms, 1,120 k-points): 80 s on 4 vCPUs (Intel Xeon).", "r²SCAN single point with electric field gradients on a coarser k-mesh as a check (12 atoms, 540 k-points): 20 s on 4 vCPUs (Intel Xeon).", "r²SCAN single point (12 atoms, 540 k-points): 35 s on 4 vCPUs (AMD EPYC).", "Together these used 9.0 vCPU-minutes."]}}